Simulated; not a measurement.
{"formula": "Sr2PtZn2", "space_group": "C2/m", "property": "plasma frequency and Fermi velocity", "method": {"name": "r²SCAN", "program": "The DFT code and BoltzTraP2 26.3.1", "known_error": "In our tests on 28 metals, its plasma frequencies missed the measured ones by 13% in the median and were mostly too high, most of all in the magnets Fe and FeSn, at 1.7 and 2.6 times the measured."}, "notes": ["BoltzTraP2 interpolated the bands from 5121 irreducible k-points. The sums over the Fermi surface are at 300 K, without spin–orbit coupling. The plasma frequency is Drude's, unscreened. All electrons are taken to have one mean free path λ, which isn't calculated. Correlations that make electrons heavier are left out."], "structure": {"cell": {"a": 11.516, "b": 4.327, "c": 11.815, "beta": 115.89}, "sites": [["Sr", "4i", 0.0941, 0, 0.3846], ["Sr", "4i", 0.2976, 0, 0.8626], ["Pt", "4i", 0.4287, 0, 0.1854], ["Zn", "4i", 0.0398, 0, 0.9126], ["Zn", "4i", 0.3893, 0, 0.3815]], "relaxed_in": "r²SCAN", "starting_structure": "a calculated one from the Alexandria database"}, "values": {"plasma_frequency_eV": 3.31, "rms_fermi_velocity_1e5_m_per_s": 4.28, "resistivity_times_mean_free_path_1e-16_ohm_m2": 21.2, "lowest_plasma_frequency_eV": 2.78, "highest_plasma_frequency_eV": 3.78, "resistivity_times_mean_free_path_along_best_axis_1e-16_ohm_m2": 16.9, "resistivity_times_mean_free_path_along_worst_axis_1e-16_ohm_m2": 29.8}, "ground_state": {"method": "r²SCAN", "program": "dft", "energy_above_hull_meV_per_atom": 20, "magnetic_order": "none"}, "notes_on_the_results": {"notes": ["The plasma frequency is 3.78 eV at 5° from the normal to the ab plane, 3.30 along b and 2.78 at 5° from a, with a root mean square of 3.31. On their own k-mesh, these sums have 0.61 states per eV and atom at the Fermi level.", "The resistivity times λ is 16.9 × 10⁻¹⁶ Ω m² at 12° from the normal to the ab plane, 20.5 along b and 29.8 at 12° from a, with a harmonic mean of 21.2.", "The remaining notes are on the crystal's structure and ground state.", "Another structure of this formula, one from Alexandria in space group C2/m too but with its atoms arranged differently, lies 9 meV per atom below the crystal."]}, "run_times": {"this_property": ["r²SCAN single point with band energies, 11 runs (10 atoms, 200 k-points): from 13 s (bands at 82 k-points) to 52 s (bands at 1,713 k-points) on 16 vCPUs (AMD EPYC), summing to 5.7 min.", "BoltzTraP2, band interpolation and Boltzmann transport, 4 runs (10 atoms, 7 bands): from 4 s (82 irreducible k-points) to 17 s (1,713 irreducible k-points) on 4 vCPUs (AMD EPYC), summing to 32 s.", "BoltzTraP2, band interpolation and Boltzmann transport (10 atoms, 7 bands, 5,121 irreducible k-points): 59 s on 32 vCPUs (Intel Xeon).", "Together these used 2.1 vCPU-hours."]}}